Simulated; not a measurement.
{"property": "capture of carriers at a defect's level", "host": "rutile TiO₂", "formula": "TiO2", "space_group": "P4_2/mnm", "defect": "Hg on a site of Ti", "symbol": "Hg_Ti", "level": "(-1/-2)", "series": ["Capture at the levels of Hg_Ti in rutile TiO₂", "Capture at the (-1/-2) level of Hg_Ti in rutile TiO₂, alone and with a neighbouring defect", "Capture at the (-1/-2) level of defects on a site of Ti in rutile TiO₂", "Capture at the (-1/-2) level of Hg on a cation's site, in several hosts"], "method": "Every value is calculated by DFT, and not measured, in our plane-wave PAW DFT code. Each is under its method's name: the screened hybrid HSE06; DD-r²SCAN, which is r²SCAN with a share of 1/ε∞ = 0.143 of unscreened exact exchange; the middle-range hybrid HISS; or plain r²SCAN, whose gap is too narrow. The cell has 144 sites, on r²SCAN's lattice, with one mean-value k-point and smooth cutoffs centred on 510 eV (HSE06 and HISS) and 540 eV (DD-r²SCAN and r²SCAN). Each charge's start came from a search of many sites, shapes and spins in r²SCAN and HSE06. HSE06 relaxed those starts. To find two states that a downhill path joins, one charge's structure is then given the other charge and relaxed. Each method relaxed both states at those spins, and followed each along the line through the minima, with closed shells kept unpolarised. Lower electronic states were searched for at both minima's structures, and not at the other points. The points take a looser SCF tolerance than the default, which moved a test's energy by under 0.2 meV. Where the carrier leaves its orbital on the defect, the difference of the two curves is extended as a straight line. Levels have Kumagai and Oba's correction (Phys. Rev. B 89, 195205), and count from that method's own band edges. The ions beyond the cell are added, as a second vibration that a point charge displaces, to the relaxation energies, Huang–Rhys factors, light, barriers and cross-sections. Cross-sections follow Alkauskas, Yan and Van de Walle (Phys. Rev. B 90, 075202), on each method's anharmonic curves. All take HSE06's electron–phonon coupling with the bands within 26 meV of the edge, uncorrected for the cell's charge, and a point charge's Sommerfeld factor at HSE06's harmonic mean mass. That analysis is by our own code. There is no spin–orbit coupling, dispersion term, vibrational entropy or narrowing of the gap by vibrations.", "lab_check": {"result": "This kind missed most of the marks that were set before it was compared with measurements. Only its levels passed. The figures are HSE06's, mostly for Si, Ge and GaN, and no gate oxide or silicon nitride was checked.", "levels": "Passed in HSE06 and DD-r²SCAN, and missed in the other two. 55 of 57 were found, and missed by 0.13 eV on average (10% of the gap), and by up to 0.67. DD-r²SCAN's missed by 0.13, HISS's by 0.18 and r²SCAN's by 0.28. Differences within a host missed by 0.14 eV, which is 90% of their mean size, though those over 0.2 eV had the right sign in 93% of pairs. The only three in oxides (Ga₂O₃ and ZnO) were all about 0.4 eV too shallow (34 to 71% of their depth). HSE06's gaps of GaN and AlN are 8% too narrow, and the other hybrids' 5 to 16% too wide. Oxides' gaps may be further off.", "relaxation_energies": "Missed. 20 were too large by 0.17 eV on average (53% of the measured mean), as an offset and not a factor, and the other hybrids' were larger still. In GaN about 0.07 eV of that comes from how the measured ones are defined. Changes within a host were good to 28%, and those over 0.1 eV had the right sign in 96% of pairs. Ten phonon energies were 37% too low, largely as they leave out the ions beyond the cell.", "light": "Missed. All 16 energies were too low, by 0.45 eV on average (17%; DD-r²SCAN's missed by 12% and HISS's by 11%) and by up to 1.3 in ZnO, though changes over 0.2 eV within a host all had the right sign. Ten widths in GaN were within 11% on average, but their order was unreliable.", "cross_sections": "Missed badly. 30 of 44 got a value. The 16 that release under three times their relaxation energy were off by a median factor of 10, and by up to 10⁵. The other 14 were off by a median factor of about 6,000, and by up to 10¹⁰ or more, nearly all too low, as were all 7 at attractive centres.", "barriers": "Missed. The cross-sections' own had a value for only 11, which missed by 0.02 eV on average, or as much as their size. Of the 16 classical barriers on the curves, 8 were under 0.1 eV, and the rest were 0.12 to 2.3 eV. So a high barrier or a small cross-section here doesn't show that the real capture is slow."}, "known_error": "A random sample, of 69 levels of 25 defects, was repeated in HSE06 in a cell about twice as large, at one k-point. In gaps over 2 eV the levels moved by 0.3% of the gap on average, the relaxation energies by 1.5% of their mean and the barriers by 5% of theirs. In narrower gaps those were 1.3%, 7% and 27%, the last mostly in a few cases. Cross-sections typically moved under twofold, but at worst by over 10⁵ (in Ge). By the later, fuller set of those repeats, about one in nine distances between the minima, and one in seven Huang–Rhys factors, moved by 10% or more. Searching 26 crossings in all coordinates changed their barriers by about 20% of their mean, and lowered 5 by over 0.1 eV. In a small cell, VASP's HSE06 repeated 172 sums of the two relaxation energies to 0.3% of their mean in the wider gaps, and to 0.5% in the narrower. In one more it ended in another electronic state, and was 55% higher. A barrier that rests on an extended curve is rough. Searching 47 defects again, with three times the random moves, found a state that was over 0.1 eV lower at 5 of their 154 stable charges (3%), all in oxides.", "definitions": "Q is the mass-weighted distance along the straight line from the higher charge's minimum (x = 0) to the lower's (x = 1). A charge's relaxation energy is its energy at the other's structure above its own minimum. Its phonon energy is from the cell's curvature along Q about that minimum, and its Huang–Rhys factor counts the phonons in its relaxation. A barrier on the curves is the least classical energy at which the two states meet, with the carrier at its band's edge. Tunnelling or a crossing off the line can make a real activation energy far lower, and a repulsive centre's field adds to it. Marcus's is (released − λ)²/4λ, for the mean relaxation energy λ, where the two are within twofold. A capture is inverted if it releases more than the final charge's relaxation energy. Light's energies are vertical ones, between the level and that band's edge. They're given where they lie in the gap and both charges keep the carrier on the defect, and don't show that it glows. A width is at half height, for a Gaussian. It takes one vibration along the line for all those in the cell, and so is narrower than they would give wherever soft and stiff ones both take part. A cross-section is for direct capture by many phonons alone, into one final structure, and is the coefficient over √(3kT/m), with the density-of-states mass. It leaves out capture through excited or hydrogen-like states, other vibrations, Auger capture and light, so a real one can be far larger. The carrier is taken to be in its band, though many oxides trap holes by themselves. A host's atom between the sites, with an empty site beside it, has sometimes just swung aside by about 1 Å, with its bonds whole. A small v is a vacancy.", "notes_with_values_in_HSE06_unless_they_name_another_method": ["This host has a very soft polar vibration, so its values depend more than most on the cell and the lattice.", "In this host HSE06 traps a hole with no defect, about 0.23 eV from its band's edge, and an electron about 0.21 eV from its own. So a defect binds one only by as much as its level is deeper than that.", "Some of these results are doubtful; see the notes after them."], "band_gap_eV": {"HSE06": 3.42, "DD-r²SCAN": 3.47, "HISS": 4.16, "r²SCAN": 2.22}, "level_above_valence_band_eV": {"HSE06": 0.74, "DD-r²SCAN": 0.83, "HISS": 1.14, "r²SCAN": 0.29}, "distance_between_the_minima_u½Å": {"HSE06": 2.82, "DD-r²SCAN": 2.43, "HISS": 1.86, "r²SCAN": 1.93}, "longest_move_of_an_atom_Å": {"HSE06": 0.16, "DD-r²SCAN": 0.16, "HISS": 0.17, "r²SCAN": 0.15}, "part_of_each_relaxation_energy_from_ions_beyond_the_cell_eV": 0.26, "states": [{"charge": -1, "net_spin_μB": 1, "structure_in_HSE06": "One Hg lies on a 6-fold site of Ti, with 6 O at 2.10 to 2.32 Å.", "relaxation_is_a_rough_one_from_an_extended_curve_in": "r²SCAN", "relaxation_energy_eV": {"HSE06": 0.84, "DD-r²SCAN": 0.82, "HISS": 0.99, "r²SCAN": 0.68}, "phonon_energy_meV": {"HSE06": 27, "DD-r²SCAN": 30, "HISS": 45, "r²SCAN": 33}, "Huang_Rhys_factor": {"HSE06": 25.0, "DD-r²SCAN": 21.0, "HISS": 19.0, "r²SCAN": 15.0}}, {"charge": -2, "net_spin_μB": 0, "structure_in_HSE06": "One Hg lies on a 6-fold site of Ti, with 6 O at 2.16 to 2.28 Å.", "relaxation_energy_eV": {"HSE06": 0.93, "DD-r²SCAN": 0.9, "HISS": 1.08, "r²SCAN": 0.77}, "phonon_energy_meV": {"HSE06": 27, "DD-r²SCAN": 30, "HISS": 44, "r²SCAN": 34}, "Huang_Rhys_factor": {"HSE06": 28.0, "DD-r²SCAN": 24.0, "HISS": 22.0, "r²SCAN": 18.0}}], "electron_capture": {"reaction": "Hg_Ti(-1) + e⁻ → Hg_Ti(-2)", "centre": "repulsive", "energy_released_eV": {"HSE06": 2.68, "DD-r²SCAN": 2.64, "HISS": 3.01, "r²SCAN": 1.93}, "Marcus's_barrier_eV": {"HSE06": 0.9, "DD-r²SCAN": 0.92, "HISS": 0.94, "r²SCAN": 0.51}, "emitted_light_eV": {"HSE06": 1.74, "DD-r²SCAN": 1.74, "HISS": 1.93, "r²SCAN": 1.16}, "its_width_at_0_K_eV": {"HSE06": 0.49, "DD-r²SCAN": 0.5, "HISS": 0.59, "r²SCAN": 0.48}, "absorbed_light_that_frees_the_carrier_eV": {"DD-r²SCAN": 3.46, "HISS": 4.0}, "direct_multiphonon_cross_section_at_300_K_cm²": {"HSE06": 1.6e-23, "DD-r²SCAN": 1.4e-23, "HISS": 9.4e-24, "r²SCAN": 2.4e-20}, "its_range_among_the_hybrids_in_decades": 0.2, "in_HSE06": {"coupling_eV_per_u½Å": 0.0047, "coupling_taken_at": "Hg_Ti(-2)", "Sommerfeld_factor_at_300_K": 0.88, "coefficient_at_300_K_cm³_per_s": 2e-16, "cross_section_cm²": {"150 K": 1.7e-24, "450 K": 1.6e-22}, "its_activation_energy_near_300_K_eV": 0.13}}, "hole_capture": {"reaction": "Hg_Ti(-2) + h⁺ → Hg_Ti(-1)", "centre": "attractive", "energy_released_eV": {"HSE06": 0.74, "DD-r²SCAN": 0.83, "HISS": 1.14, "r²SCAN": 0.29}, "barrier_rests_on_an_extended_curve_in": "HISS", "barrier_on_the_curves_eV": {"HSE06": 0.0, "DD-r²SCAN": 0.0, "HISS": 0.01, "r²SCAN": 0.06}, "Marcus's_barrier_eV": {"HSE06": 0.01, "DD-r²SCAN": 0.0, "HISS": 0.0, "r²SCAN": 0.07}, "emitted_light_eV": {"HISS": 0.16}, "absorbed_light_that_frees_the_carrier_eV": {"HSE06": 1.68, "DD-r²SCAN": 1.73, "HISS": 2.23, "r²SCAN": 1.05}, "doubts_on_the_cross_section": "The coupling along the line is very weak, as it is where symmetry forbids it, so other vibrations, or a band just past the edge, may carry the capture. An attractive centre often captures much faster through its hydrogen-like states.", "direct_multiphonon_cross_section_at_300_K_cm²": {"HSE06": 1.7e-17, "DD-r²SCAN": 1.5e-17, "HISS": 6.6e-18, "r²SCAN": 9.7e-19}, "its_range_among_the_hybrids_in_decades": 0.4, "in_HSE06": {"coupling_eV_per_u½Å": 0.0006, "coupling_taken_at": "Hg_Ti(-1)", "Sommerfeld_factor_at_300_K": 1.6, "coefficient_at_300_K_cm³_per_s": 1.2e-10, "cross_section_cm²": {"150 K": 3.2e-17, "450 K": 1.1e-17}, "its_activation_energy_near_300_K_eV": -0.03}}, "agreement_between_methods": {"the_level_lies": {"in the gap's lower half": "HSE06, DD-r²SCAN, HISS and r²SCAN"}, "the_lower_barrier_on_the_curves_is": {"the hole's": "HSE06, DD-r²SCAN, HISS and r²SCAN"}, "the_electron's_capture_is": {"inverted": "HSE06, DD-r²SCAN, HISS and r²SCAN"}, "the_hole's_capture_is": {"not inverted": "HSE06 and r²SCAN", "inverted": "DD-r²SCAN and HISS"}, "range_of_λ_among_the_hybrids_as_percent_of_its_mean": 19}, "atoms_in_HSE06": {"orbital_that_takes_the_carrier": "By Löwdin's projections at x = 0.5 and one k-point, which can make like atoms differ, it has 22% on Hg1 (mostly d), 17% on O3 (mostly p), 17% on O4 (mostly p), 8% on O2 (mostly p) and 8% on O1 (mostly p), and 2% on the half of the atoms that is furthest from the defect.", "bonds_and_near_distances_that_change_most_Å_from_-1_to_-2": ["O4–Hg1 2.120 → 2.281", "O3–Hg1 2.119 → 2.278", "O7–Ti3 1.930 → 2.054", "Ti3–O8 2.035 → 1.918", "Ti1–O3 1.923 → 1.822", "O4–Ti2 1.932 → 1.846"], "columns": "atom | place at x = 0, in Å from the defect's middle | move to x = 1, in Å | moments at x = 0 and 1, in μB | Bader charges likewise", "nearest_atoms": ["Hg1 | 0.00 0.00 0.00 | -0.01 -0.01 0.00 | 0.27 0.00 | 1.41 1.23", "O1 | 1.48 -1.49 0.00 | 0.04 -0.04 0.00 | 0.11 0.00 | -1.12 -1.14", "O2 | -1.49 1.48 0.00 | -0.04 0.04 0.00 | 0.11 0.00 | -1.12 -1.14", "O3 | -0.94 -0.94 1.66 | -0.07 -0.07 0.14 | 0.19 0.00 | -1.09 -1.15", "O4 | 0.94 0.94 -1.65 | 0.07 0.07 -0.12 | 0.19 0.00 | -1.09 -1.15", "O5 | 1.03 1.03 1.81 | -0.02 -0.03 -0.03 | 0.00 0.00 | -1.14 -1.15", "O6 | -1.02 -1.02 -1.81 | 0.02 0.02 0.02 | 0.00 0.00 | -1.14 -1.15", "Ti1 | -2.29 -2.29 1.44 | 0.02 0.02 0.02 | 0.01 0.00 | 2.45 2.43", "Ti2 | 2.29 2.30 -1.45 | -0.01 -0.01 -0.02 | 0.01 0.00 | 2.45 2.44", "O7 | 0.89 0.89 -4.49 | 0.01 0.00 -0.02 | 0.00 0.00 | -1.24 -1.23", "Ti3 | 2.26 2.26 -4.43 | 0.09 0.09 -0.03 | 0.00 0.00 | 2.45 2.45", "O8 | 3.69 3.70 -4.43 | 0.01 0.01 -0.01 | 0.00 0.00 | -1.23 -1.24"]}, "curves_in_HSE06": {"columns": "x | Q in u½Å | the cell's energy in eV above its own minimum, of Hg_Ti(-1) | of Hg_Ti(-2). Brackets mark a point that the curve leaves out, as one charge's electrons are changing their state there or before it, and a dash one that wasn't obtained.", "points": ["-1.70 | -4.78 | 2.637 | (5.423)", "-1.30 | -3.67 | 1.433 | 3.842", "-0.90 | -2.53 | 0.630 | 2.538", "-0.47 | -1.32 | 0.159 | 1.484", "0.00 | 0.00 | 0.000 | 0.676", "0.25 | 0.70 | 0.040 | 0.379", "0.50 | 1.41 | 0.156 | 0.168", "0.75 | 2.11 | 0.341 | 0.042", "1.00 | 2.82 | 0.585 | 0.000", "1.46 | 4.10 | (0.896) | 0.144", "1.93 | 5.43 | – | 0.612", "2.38 | 6.72 | – | 1.418", "2.84 | 8.02 | – | 2.622"]}, "host_crystal": {"primitive_cell_Å": ["0.0000 0.0000 2.9532", "4.5962 0.0000 0.0000", "0.0000 4.5962 0.0000"], "supercell_matrix": [[3, 0, 2], [-3, 2, 0], [-3, 0, 2]], "nearest_image_Å": 12.8, "means_over_directions_in_r²SCAN": {"optical_permittivity": 7.0, "static_permittivity": 562.0, "mean_longitudinal_optical_phonon_meV": 95}, "masses_of_one_band_and_valley_in_HSE06": {"electron": {"density_of_states": 0.89, "harmonic_mean": 0.84}, "hole": {"density_of_states": 2.6, "harmonic_mean": 2.6}}}, "notes_on_the_results": {"notes_with_values_in_HSE06_unless_they_name_another_method": ["Hg_Ti(-1) is never the lowest charge (a negative U), by at least 0.13 eV: +2 and -2 are equal at 0.87 eV from the valence band's edge."]}, "run_times": ["HSE06 relaxation and search for lower electronic states in our DFT code, 3 runs (144 atoms): 44 to 64 s each on one H100.", "HSE06 in our DFT code: both charges' relaxations, the points of both curves, and the searches for lower electronic states (144 atoms): 167 s on one H100.", "HSE06 relaxation of the perfect supercell, and band edges in the primitive cell, in our DFT code (144 atoms): 18 s on one H200.", "HSE06 electron–phonon couplings with the band edges in our DFT code (144 atoms): 110 s on one H100.", "DD-r²SCAN in our DFT code: both charges' relaxations, the points of both curves, and the searches for lower electronic states (144 atoms): 213 s on one H100.", "DD-r²SCAN relaxation of the perfect supercell, and band edges in the primitive cell, in our DFT code (144 atoms): 30 s on one H200.", "HISS in our DFT code: both charges' relaxations, the points of both curves, and the searches for lower electronic states (144 atoms): 225 s on one H100.", "HISS relaxation of the perfect supercell, and band edges in the primitive cell, in our DFT code (144 atoms): 29 s on one H100.", "r²SCAN in our DFT code: both charges' relaxations, the points of both curves, and the searches for lower electronic states (144 atoms): 829 s on 32 vCPUs (AMD EPYC 9755).", "r²SCAN relaxation of the perfect supercell, and band edges in the primitive cell, in our DFT code (144 atoms): 14 s on 32 vCPUs (AMD EPYC)."]}